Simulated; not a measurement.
{"series": "Loss of X from SiBrX3 as a radical, in the gas", "what_changes": "the ligand X", "about": "These values are gathered from the members' own records, and the series may have further members that aren't given here. A pair of members is compared in the methods that have both. The methods disagree on it if two put it in opposite orders, each by more than any stated margin, and it's otherwise too close to tell if one is within that margin. Signs are counted likewise. A percentage is null where the mean size is within the margin. Agreement between methods doesn't show that they're right.", "quantities": [{"quantity": "the reaction's enthalpy at 298 K, in kJ/mol", "methods_and_checks": ["Single points, in Gaussian bases, on PBE0-D3(BJ) structures, with shared vibrational and spin–orbit terms. CCSD(T) is in a triple-zeta basis, with MP2's correction to quadruple zeta. A member may never have been made. The check that follows covers only the members that are marked as within it. On 36 measured main-group bond enthalpies (nearly all to H, halogens or alkyls, and none of them to Ga or In), ωB97M-V is off by a mean of 10 kJ/mol (3.1%), and passes the marks that were set beforehand."], "members": [{"member": "SiH3Br (X = H)", "note": "It's within the check.", "ωB97M-V": 382.6, "PBE0-D3(BJ)": 360.2, "r²SCAN-D4": 360.9, "ωB97M(2)": 382.8, "CCSD(T)": 381.3}, {"member": "SiMe3Br (X = Me)", "note": "It's within the check.", "ωB97M-V": 394.1, "PBE0-D3(BJ)": 371.6, "r²SCAN-D4": 354.9, "ωB97M(2)": 392.8, "CCSD(T)": 384.3}, {"member": "SiF3Br (X = F)", "note": "It's within the check.", "ωB97M-V": 663.0, "PBE0-D3(BJ)": 635.3, "r²SCAN-D4": 645.4, "ωB97M(2)": 660.0, "CCSD(T)": 668.3}, {"member": "SiCl3Br (X = Cl)", "note": "It's within the check.", "ωB97M-V": 456.1, "PBE0-D3(BJ)": 437.6, "r²SCAN-D4": 435.5, "ωB97M(2)": 452.5, "CCSD(T)": 446.6}, {"member": "SiBr(NMe2)3 (X = NMe2, dimethylamido)", "ωB97M-V": 412.3, "PBE0-D3(BJ)": 382.1, "r²SCAN-D4": 364.7, "ωB97M(2)": 412.3, "CCSD(T)": 409.3}, {"member": "SiBr(OMe)3 (X = OMe, methoxo)", "ωB97M-V": 505.1, "PBE0-D3(BJ)": 472.5, "r²SCAN-D4": 466.7, "ωB97M(2)": 507.9, "CCSD(T)": 513.3}], "agreement": {"margin": 4.0, "all methods": {"on_each_member's_sign": {"agree": 6, "disagree": 0}, "on_each_pair's_order": {"agree": 13, "disagree": 1, "too_close_to_tell": 1}}, "PBE0-D3(BJ) against ωB97M-V": {"on_each_member's_sign": {"agree": 6, "disagree": 0}, "on_each_pair's_order": {"agree": 15, "disagree": 0}, "mean_difference": -25.7, "mean_absolute_difference_as_percent_of_the_mean_size": 5.5, "mean_absolute_difference_in_changes_between_members_as_percent_of_their_mean_size": 5.6}, "r²SCAN-D4 against ωB97M-V": {"on_each_member's_sign": {"agree": 6, "disagree": 0}, "on_each_pair's_order": {"agree": 13, "disagree": 1, "too_close_to_tell": 1}, "mean_difference": -30.9, "mean_absolute_difference_as_percent_of_the_mean_size": 6.6, "mean_absolute_difference_in_changes_between_members_as_percent_of_their_mean_size": 12.5}, "ωB97M(2) against ωB97M-V": {"on_each_member's_sign": {"agree": 6, "disagree": 0}, "on_each_pair's_order": {"agree": 15, "disagree": 0}, "mean_difference": -0.817, "mean_absolute_difference_as_percent_of_the_mean_size": 0.4, "mean_absolute_difference_in_changes_between_members_as_percent_of_their_mean_size": 2.4}, "CCSD(T) against ωB97M-V": {"on_each_member's_sign": {"agree": 6, "disagree": 0}, "on_each_pair's_order": {"agree": 14, "disagree": 0, "too_close_to_tell": 1}, "mean_difference": -1.68, "mean_absolute_difference_as_percent_of_the_mean_size": 1.3, "mean_absolute_difference_in_changes_between_members_as_percent_of_their_mean_size": 7.7}}}, {"quantity": "the length of the bond that breaks, in Å", "methods_and_checks": ["Relaxed in PBE0-D3(BJ), in the DFT code. On 33 measured gas-phase bond lengths, PBE0-D3(BJ) is off by a mean of 0.009 Å (0.5%), and passes the marks that were set beforehand."], "members": [{"member": "SiH3Br (X = H)", "PBE0-D3(BJ)": 1.48}, {"member": "SiMe3Br (X = Me)", "PBE0-D3(BJ)": 1.862}, {"member": "SiF3Br (X = F)", "PBE0-D3(BJ)": 1.567}, {"member": "SiCl3Br (X = Cl)", "PBE0-D3(BJ)": 2.024}, {"member": "SiBr(NMe2)3 (X = NMe2, dimethylamido)", "PBE0-D3(BJ)": 1.703}, {"member": "SiBr(OMe)3 (X = OMe, methoxo)", "PBE0-D3(BJ)": 1.613}]}]}